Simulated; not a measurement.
{"formula": "Ba2Cu3F12", "space_group": "P-1", "property": "electric field gradients and quadrupole couplings", "method": {"name": "r²SCAN", "program": "dft", "known_error": "In our tests on 74 crystals, none a known magnet or with a U, 83 quadrupole couplings lay typically 10% from the measured ones, but small ones can be far off, and in four salts with nearly degenerate d orbitals Fe's Mössbauer splittings were mostly 1.6 to 3 times too large."}, "notes": ["The gradients are for atoms at rest. Vzz is the tensor's principal value of largest size. A coupling is the size of eQVzz/h, for the isotope's tabulated quadrupole moment Q (Stone, IAEA, INDC(NDS)-0833, 2021). A site's number counts its element's sites in the structure's order.", "The gradients are those of the magnetic state, whose order, uneven filling of the orbitals or slight distortion can give a site a gradient or an asymmetry that the structure's symmetry forbids. Where it makes a site's atoms differ, the largest is given. An NQR line leaves out the hyperfine field of that order, which would split it.", "The remaining notes are on the crystal's structure and ground state.", "r²SCAN can choose the wrong magnetic order, or give one to a crystal that really has none."], "caution": "Some of these results are doubtful; see the notes after them.", "structure": {"cell": {"a": 5.268, "b": 6.831, "c": 7.389, "alpha": 64.28, "beta": 71.01, "gamma": 73.35}, "sites": [["Ba", "2i", 0.2093, 0.2943, 0.2581], ["Cu", "1a", 0, 0, 0], ["Cu", "2i", 0.44, 0.7227, 0.337], ["F", "2i", 0.0503, 0.7179, 1.0001], ["F", "2i", 0.1066, 0.8861, 0.2586], ["F", "2i", 0.254, 0.4637, 0.5418], ["F", "2i", 0.3771, 0.0311, 0.8401], ["F", "2i", 0.3206, 0.8453, 0.5389], ["F", "2i", 0.4686, 0.4074, 0.8554]], "relaxed_in": "r²SCAN", "starting_structure": "a guess, made by putting other elements into another crystal's structure, and relaxing or resizing it with learned potentials"}, "values": {"sites": {"Ba": {"Vzz_1e21_V_per_m2": 2.89, "asymmetry": 0.67, "isotope": "137Ba", "quadrupole_coupling_size_MHz": 16.5, "highest_NQR_line_MHz": 8.85}, "Cu1": {"Vzz_1e21_V_per_m2": -7.04, "asymmetry": 0.07, "Vzz_axis": "towards a neighbouring F", "isotope": "63Cu", "quadrupole_coupling_size_MHz": 37.5, "highest_NQR_line_MHz": 18.7}, "Cu2": {"Vzz_1e21_V_per_m2": -3.86, "asymmetry": 0.17, "Vzz_axis": "towards a neighbouring F", "isotope": "63Cu", "quadrupole_coupling_size_MHz": 20.6, "highest_NQR_line_MHz": 10.3}, "F1": {"Vzz_1e21_V_per_m2": 12.6, "asymmetry": 0.2}, "F2": {"Vzz_1e21_V_per_m2": 13.4, "asymmetry": 0.37}, "F3": {"Vzz_1e21_V_per_m2": -7.89, "asymmetry": 0.89}, "F4": {"Vzz_1e21_V_per_m2": 15.2, "asymmetry": 0.38}, "F5": {"Vzz_1e21_V_per_m2": 11.6, "asymmetry": 0.09}, "F6": {"Vzz_1e21_V_per_m2": 12.6, "asymmetry": 0.22}}}, "ground_state": {"method": "r²SCAN", "program": "dft", "energy_above_hull_meV_per_atom": 0, "magnetic_order": "antiferromagnetic"}, "notes_on_the_results": {"notes": ["By Löwdin's projections, Cu1's d orbitals hold 8.90 electrons, and dxy + dx²−y² − (dxz + dyz)/2 − dz² is −0.23, with z along the axis of Vzz; Cu2's d orbitals hold 8.90 electrons, and dxy + dx²−y² − (dxz + dyz)/2 − dz² is −0.16, with z along the axis of Vzz. These counts move charge from anions to cations, so they compare only between sites with like neighbours, and to about 0.03 electron. A positive imbalance makes Vzz more positive, but uneven p orbitals, which aren't counted, often outweigh it.", "Where the asymmetry is near 1, Vzz's sign and axis say little.", "The remaining notes are on the crystal's structure and ground state.", "Without a U, the gap in r²SCAN of a compound with moments on an open d shell can be several times too narrow."]}, "run_times": {"this_property": ["r²SCAN single point with electric field gradients (34 atoms, 120 k-points, spin-polarised): 84 s on 16 vCPUs (AMD EPYC).", "r²SCAN single point (34 atoms, 120 k-points, spin-polarised): 99 s on 16 vCPUs (AMD EPYC).", "Together these used 49 vCPU-minutes."]}}